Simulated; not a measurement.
{"formula": "Ba3In2NpO9", "space_group": "P-3m1", "property": "Mössbauer parameters", "of": {"nucleus": "237Np"}, "method": {"name": "r²SCAN", "program": "dft", "known_error": "In our tests its isomer shifts missed 6 measured ones by 6 mm/s on average, of a range of 92."}, "notes": ["The parameters are for atoms at rest. They are calculated with harder PAW data than usual. Velocities are for the γ ray of 59.54 keV. They are calculated without the U, on the structure and in the magnetic order that r²SCAN+U gave. The coupling is eQVzz, for the ground level's tabulated quadrupole moment Q of +3886 mb (Stone, IAEA, INDC(NDS)-0833, 2021).", "The isomer shift is against NpAl₂, from the density at the nucleus by a straight line that is fitted to the measured shifts of 6 sites. So few sites, of which only one is in a metal, make the known error itself unsure. The one of Np(VI) was missed by 16 mm/s when it was left out of the fit. We haven't compared this nucleus's calculated couplings with measured ones.", "Spin–orbit coupling is left out, which can move the gradients at and beside In and Np. In our tests it moved some heavy elements' by next to nothing, and Bi's in Bi₂Se₃ by over half.", "The gradients are those of the magnetic state, whose order, uneven filling of the orbitals or slight distortion can give a site a gradient or an asymmetry that the structure's symmetry forbids.", "The line was fitted to shifts from −57 to +35 mm/s, so one outside that range may be further off.", "The remaining notes are on the crystal's structure and ground state.", "The ground state's moments on neptunium are the spins alone, without the orbital moments that spin–orbit coupling brings. The real moments on neptunium, and their order, may be quite different, or they may vanish.", "With spin–orbit coupling a gap in r²SCAN+U is usually too narrow, so it needn't be nearer the real one than the gap without.", "r²SCAN+U can choose the wrong magnetic order, or give one to a crystal that really has none."], "caution": "The crystal's structure or ground state is in some doubt; see the notes after the results.", "values": {"sites": {"Np": {"isomer_shift_mm_per_s": -62, "quadrupole_coupling_mm_per_s": null}}}, "structure": {"cell": {"a": 6.002, "c": 7.383}, "sites": [["Ba", "1a", 0, 0, 0], ["Ba", "2d", "1/3", "2/3", 0.3053], ["In", "2d", "1/3", "2/3", 0.8389], ["Np", "1b", 0, 0, 0.5], ["O", "3e", 0.5, 0, 0], ["O", "6i", 0.1621, 0.8379, 0.6611]], "relaxed_in": "r²SCAN+U (U = 1 eV on Np)", "starting_structure": "a calculated one from the Alexandria database"}, "ground_state": {"method": "r²SCAN+U", "program": "dft", "energy_above_hull_meV_per_atom": 0, "magnetic_order": "antiferromagnetic"}, "notes_on_the_results": {"notes": ["At Np the calculation gives a quadrupole coupling eQVzz of +3.29 mm/s, from Vzz = +1.68 along c and η = 0.03, with Vzz in 10²¹ V/m².", "No quadrupole coupling is given as a value, since the f shell may be partly filled, and this calculation can't be relied on for which of its orbitals are filled.", "No hyperfine field is given, since at Np it usually comes mostly from the 5f electrons' orbital moment, which needs spin–orbit coupling.", "The remaining notes are on the crystal's structure and ground state.", "The electrons with a U may settle in several states, and this is the lowest that a search found in this cell."]}, "run_times": {"this_property": ["r²SCAN single point, 2 runs (30 atoms, spin-polarised): 14 s (18 k-points) and 98 s (72 k-points) on 16 vCPUs.", "r²SCAN single point with electric field gradients (30 atoms, 72 k-points, spin-polarised, 800 eV cutoff): 3.2 min on 16 vCPUs (Intel Xeon).", "Together these used 82 vCPU-minutes."]}}